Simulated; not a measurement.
{"formula": "Sr6Au2P", "space_group": "Pnnm", "property": "band gap", "method": {"name": "HSE06, without phonons or spin–orbit coupling", "program": "dft", "known_error": "In our tests HSE06 closed several narrow gaps, of up to 0.3 eV, and an optical one of 0.75 eV. A zero can also be false where the real crystal has a lower symmetry."}, "values": {"band_gap_eV": 0.0, "band_gap_with_spin_orbit_eV": null}, "structure": {"cell": {"a": 7.281, "b": 7.773, "c": 13.169}, "sites": [["Sr", "4g", 0.2289, 0.1735, 0], ["Sr", "8h", 0.233, 0.6633, 0.162], ["Au", "4e", 0, 0, 0.1776], ["P", "2c", 0, 0.5, 0]], "relaxed_in": "r²SCAN", "starting_structure": "a calculated one from the Alexandria database"}, "ground_state": {"method": "r²SCAN", "program": "dft", "energy_above_hull_meV_per_atom": 60, "band_gap_eV": 0.0, "band_gap_with_spin_orbit_eV": 0.0, "magnetic_order": "none"}, "notes_on_the_results": {"notes": ["HSE06 with spin–orbit coupling wasn't run, since so plain a metal would have no gap with it either."]}, "run_times": {"this_property": ["HSE06 single point with band energies (18 atoms, 18 k-points, bands at 16 k-points): 79 s on 32 vCPUs (Intel Xeon)."]}}